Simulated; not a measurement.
{"formula": "Sc5Pd4Zn", "space_group": "P4/mmm", "property": "orbital make-up of the electronic states", "method": {"name": "r²SCAN, with Löwdin's projections of the states", "program": "our DFT code", "known_error": "In our tests on 61 crystals, our DFT code and VASP agreed within 0.05 eV on a centre and 1 point on a share nine times in ten, but another choice of orbitals often changes a share by 10 to 60% of itself, and typically moves a centre by 0.1 eV, or by 0.3 for an early metal's d and 0.7 for a metal's p."}, "notes": ["Our DFT code projects the states on free atoms' orbitals, made orthogonal by Löwdin's method, and our own script averages over energy, so counts and shares are approximate.", "A shell's centre is the mean energy of the middle 80% of its filled states, over all its element's atoms, and its marks are the means around their 10% and 90% points. Its count includes its share of the bonds, so a formally empty shell has one too.", "In our tests against measurement (in arXiv:1505.05245 and arXiv:2007.11150), r²SCAN put the d states of Zn and Cd 1.6 to 3.2 eV too high.", "Energies are from the Fermi level, and states are counted down to −12 eV, or −17 for Sc 3d and Zn 3d. A shell may have gaps between its marks, so its centre is a mean and needn't be a level. Weight in a distant band can pull a mark far out, and the centre too.", "Densities of states are of both spins, and are converged to about 5%, except beside narrow peaks and in dips. Those at the Fermi level are averaged over about 0.1 eV, so beside a steep edge they take in its tail.", "The rest of the states lies in shells that aren't named, such as most elements' outer s, or in no orbital, as between the atoms. Most metals' empty p shells aren't projected on, so their neighbours' counts and shares take in part of that weight.", "The d shell of Sc is wide enough to take in part of the neighbours' states, so its weight in the filled states and at the Fermi level can be too high."], "structure": {"cell": {"a": 3.319, "c": 16.311}, "sites": [["Sc", "1a", 0, 0, 0], ["Sc", "2g", 0, 0, 0.1992], ["Sc", "2g", 0, 0, 0.3979], ["Pd", "2h", 0.5, 0.5, 0.0997], ["Pd", "2h", 0.5, 0.5, 0.2996], ["Zn", "1d", 0.5, 0.5, 0.5]], "relaxed_in": "r²SCAN", "starting_structure": "a calculated one from the Alexandria database"}, "values": {"filled_shells": {"Sc 3d": {"electrons_per_atom": 1.8, "centre_eV": -2.26, "lower_mark_eV": -4.6, "upper_mark_eV": -0.3}, "Pd 4d": {"electrons_per_atom": 9.3, "centre_eV": -3.73, "lower_mark_eV": -4.6, "upper_mark_eV": -2.6}, "Zn 3d": {"electrons_per_atom": 9.9, "centre_eV": -7.32, "lower_mark_eV": -7.4, "upper_mark_eV": -7.2}}, "states_at_the_fermi_level_per_eV_per_atom": 0.7, "mean_states_per_eV_per_atom_in_ranges_from_the_fermi_level": {"−1.5 to 0 eV": 0.51, "−0.3 to 0 eV": 0.6, "0 to 0.3 eV": 0.78, "0 to 1.5 eV": 1.09}, "shares_at_the_fermi_level_percent": {"Sc 3d": 56, "Pd 4d": 13, "the rest": 30}, "states_at_the_fermi_level_per_eV_per_atom_of_its_element": {"Sc 3d": 0.79, "Pd 4d": 0.24, "Zn 3d": 0.015}}, "ground_state": {"method": "r²SCAN", "program": "our DFT code", "energy_above_hull_meV_per_atom": 3, "magnetic_order": "none"}, "notes_on_the_results": {"notes": ["Within 1.5 eV of the Fermi level the density of states, per eV and atom and averaged over about 0.1 eV, is highest (1.72) at +1.00 eV. Within 1.5 eV of the Fermi level it is lowest (0.44) at −0.95 eV."]}, "run_times": {"this_property": ["Our DFT code, r²SCAN single point with density of states (10 atoms, 363 k-points, 1,600-point k-mesh for the density of states): 18 s on 16 vCPUs (AMD EPYC)."]}}